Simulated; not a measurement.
{"formula": "LuMn4Al8", "space_group": "I4/mmm", "property": "magnetocrystalline anisotropy and orbital moments", "method": {"name": "r²SCAN with spin–orbit coupling, in the projected form, by second variation, summed by tetrahedra, without the spins' canting", "program": "dft", "known_error": "On 20 ferromagnetic metals in our tests, given their measured structures and orders, it had the measured easy direction for 16 and the anisotropy constant within a factor of two for 10, but another order can reverse its sign. r²SCAN has no unique form for spins that can tilt. On 60 random magnets with small cells, in the DFT code but with smearing, older PAW data and coarser k-meshes, the spin–orbit part in its multicollinear form, which we trust less, differed from the projected form's by a median of 21%, and had the other sign for 6."}, "notes": ["The anisotropy is for 0 K, and includes the dipolar energy. We haven't tested the orbital moments against measurements.", "The remaining notes are on the crystal's structure and ground state.", "A non-collinear magnetic order, of which none was calculated, may be lower.", "r²SCAN can give a metal moments that are too large, or that the real one lacks, and can choose the wrong order."], "caution": "Some of these results are doubtful; see the notes after them.", "structure": {"cell": {"a": 8.835, "c": 5.066}, "sites": [["Lu", "2a", 0, 0, 0], ["Mn", "8f", 0.25, 0.25, 0.25], ["Al", "8i", 0.3405, 0, 0], ["Al", "8j", 0.2804, 0.5, 0]], "relaxed_in": "r²SCAN", "starting_structure": "a calculated one from the Materials Project"}, "values": {"anisotropy_constant_MJ_per_m3": -0.22, "anisotropy_energy_meV_per_magnetic_atom": -0.067, "easy_plane_at_right_angles_to": "c", "direction_is_clear_of_the_k_point_error": true, "orbital_moments_μB": {"spins along c": {"Mn": 0.023}, "spins along a": {"Mn": 0.016}}}, "ground_state": {"method": "r²SCAN", "program": "dft", "energy_above_hull_meV_per_atom": 0, "magnetic_order": "antiferromagnetic"}, "notes_on_the_results": {"notes": ["In the calculated order, spins are opposed in all of the Mn–Mn pairs at 2.53 Å. The real crystal's pattern can be another.", "Spin–orbit coupling is added to the collinear state by second variation. In r²SCAN the spin moments within atomic spheres are Mn ±2.67 μB.", "The spins lie in the plane at right angles to c. Along c they cost 0.067 meV per magnetic atom more, so K = −0.216 MJ/m³, to within about 0.011 from the k-points and how they are summed.", "In meV per magnetic atom, the energy along a less that along c is made of −0.009 from spin–orbit coupling in second variation with smearing, −0.001 from removing the smearing and −0.057 from the dipolar fields between the atoms (without a sample's shape). Half the change in each element's spin–orbit energy is Lu −0.035, Mn +0.024, Al +0.001. That splits what two elements cause together equally between them, and would add up to the first part if second order were exact.", "Orbital moments are means over a site's atoms, projected on orthogonalised (Löwdin) atomic orbitals, in second variation, and positive where parallel to the atom's spin.", "The elements' parts nearly cancel, so second variation may be far off a self-consistent result.", "The dipolar part is summed over the spin density of the run without spin–orbit coupling. It leaves out each atom's field on itself, taking an atom to be all the points that lie nearest to it. With touching spheres as the atoms, it would be −0.056 meV per magnetic atom, in place of −0.057.", "In its projected form, r²SCAN sees the spin density only along the direction that is being tested, so a tilt of the spins away from that direction has no exchange field. Symmetry lets the spins cant when they lie along some of these directions. The projected form leaves out the energy of that canting, which can exceed the whole anisotropy, and reverse its sign.", "The finest k-mesh has 864 points. The directions' energies are summed on it by tetrahedra, which have no smearing but converge more slowly with the k-mesh. The density, the spin and orbital moments and the elements' shares have a Gaussian smearing of 0.1 eV. The PAW data and the cutoff, of 528 eV, are the defaults of the DFT code.", "The remaining notes are on the crystal's structure and ground state.", "Against the structure on which the magnetic orders were first compared, the lowest one's relaxation strains the crystal by up to 2.5%."]}, "run_times": {"this_property": ["r²SCAN single point (26 atoms, 108 k-points, spin-polarised): 15 s on 8 vCPUs (Intel Xeon).", "NumPy and SciPy, dipolar sum over the spin density: 8 s on 8 vCPUs (Intel Xeon).", "r²SCAN single point with force-theorem magnetic anisotropy, continued from the converged state (26 atoms, 108 k-points, 864-point k-mesh for the non-self-consistent bands, spin-polarised): 4.2 min on 8 vCPUs (Intel Xeon).", "Together these used 37 vCPU-minutes."]}}